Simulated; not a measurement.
{"formula": "Mn(SeO4)2", "space_group": "C2/m", "property": "relaxed structure and formation energy", "method": {"name": "r²SCAN+rVV10", "program": "dft", "known_error": "On crystals of molecules or chains in our tests, it missed measured formation enthalpies by 0.07 eV per atom and volumes by 3% on average. Its competing phases and elements may have used one too. Put on one zero, their energies agreed within 0.13 meV per atom in nine of ten, but about one magnetic run in fifty ended in another state."}, "notes": ["A learned potential took the relaxation's first steps, and DFT finished it. No distortion of lower symmetry was looked for, except any that an order of spins or orbitals brings, so the crystal may be unstable against one.", "The hull is built from a list of measured and predicted phases of these elements, in the same method. Most of those were relaxed by a learned potential and then loosely by DFT, which in a few left the potential's cell as it was.", "In our tests the cohesive energies of 22 transition metals missed by 0.4 eV per atom on average, and a compound carries its elements' errors in proportion.", "A label such as O1 counts that element's sites, in the structure's order.", "Our list of phases has no other structure of this formula, so none was compared.", "Its gap is called direct or indirect in the zone of the magnetic cell, which is twice as large as the crystal's primitive cell and folds its bands.", "Without a U, the gap in r²SCAN+rVV10 of a compound with moments on an open d shell can be several times too narrow.", "r²SCAN+rVV10 can choose the wrong magnetic order, or give one to a crystal that really has none."], "caution": "Some of these results are doubtful; see the notes after them.", "structure": {"cell": {"a": 9.315, "b": 6.88, "c": 4.669, "beta": 99.77}, "sites": [["Mn", "2a", 0, 0, 0], ["Se", "4i", 0.2017, 0, 0.6599], ["O", "4i", 0.1675, 0, 0.2967], ["O", "4i", 0.373, 0, 0.7568], ["O", "8j", 0.1035, 0.1778, 0.7924]], "relaxed_in": "r²SCAN+rVV10", "before_relaxation": {"source": "a calculated one from the Alexandria database", "space_group": "C2/m", "cell": {"a": 9.565, "b": 8.732, "c": 4.774, "beta": 99.29}, "sites": [["Mn", "2a", 0, 0, 0], ["Se", "4i", 0.2009, 0, 0.6556], ["O", "4i", 0.1688, 0, 0.2946], ["O", "4i", 0.3704, 0, 0.7518], ["O", "8j", 0.1044, 0.1428, 0.7903]]}}, "values": {"formation_energy_eV_per_atom": -0.858, "energy_above_hull_meV_per_atom": 172, "cohesive_energy_eV_per_atom": 3.74, "band_gap_eV": 2.28, "gap_is_direct": false, "least_direct_gap_eV": 2.37, "density_g_per_cm3": 3.84, "volume_Å3_per_atom": 13.4, "magnetic_order": "antiferromagnetic", "kind_of_order_is_decided_in_this_method": true, "net_moment_μB_per_formula_unit": 0.0, "dimensions_of_bonding": 1, "is_polar": false, "nearest_neighbours_Å": {"Se–O": 1.58, "Mn–O": 1.9}, "neighbours": {"Mn": "6 O (2 at 1.90 and 4 at 1.92 Å) [MnO₆ octahedron, angles 79 to 101°]", "Se": "4 O (1 at 1.58, 1 at 1.67 and 2 at 1.70 Å) [SeO₄ tetrahedron, angles 92 to 118°]", "O1": "1 Se at 1.67 Å and 1 Mn at 1.90 Å (Se–O–Mn 137°)", "O2": "1 Se at 1.58 Å", "O3": "1 Se at 1.70 Å and 1 Mn at 1.92 Å (Se–O–Mn 94°)"}, "lowest_mixture_of_other_formulas": [{"formula": "Mn(SeO3)2", "space_group": "P2_1/c", "share_of_atoms": 0.818, "formation_energy_eV_per_atom": -1.244, "structure_is_from": "the Materials Project"}, {"formula": "O2", "space_group": "C2/m", "share_of_atoms": 0.182, "formation_energy_eV_per_atom": -0.068, "structure_is_from": "the Materials Project"}], "energy_above_that_mixture_meV_per_atom": 172}, "notes_on_the_results": {"notes": ["The crystal's relaxation moved far from the starting structure.", "Through its 6 O, Mn shares edges with 2 Se, and corners with 2 Se. Through its 4 O, Se shares an edge with 1 Mn, and a corner with 1 Mn.", "The strongest bonds, judged by their lengths, form chains, and the shortest contact between those is O–O at 2.99 Å.", "The formation energy is relative to antiferromagnetic δ-Mn (lower in r²SCAN+rVV10 than its usual form), trigonal Se and O₂ molecules."]}, "run_times": {"relaxation_and_ground_state": ["The learned potential PET-OMat, first guess at the structure, which DFT may not use (11 atoms): 11 s on 4 vCPUs (Intel Xeon).", "r²SCAN+rVV10 single point, 4 runs (11 atoms): from 5 s (60 k-points, light settings) to 7 s (64 k-points, spin-polarised, light settings) on 4 vCPUs (AMD EPYC), summing to 26 s.", "r²SCAN+rVV10 single point, 11 runs (spin-polarised, light settings): from 6 s (11 atoms, 144 k-points) to 13 s (22 atoms, 80 k-points) on 16 vCPUs (AMD EPYC), summing to 95 s.", "r²SCAN+rVV10 relaxation, 7 runs (spin-polarised): from 6 s (11 atoms, 60 k-points, 2 steps) to 36 s (22 atoms, 30 k-points, 14 steps) on 16 vCPUs (AMD EPYC), summing to 1.9 min.", "r²SCAN+rVV10 single point with band energies, 2 runs (22 atoms, 144 k-points, spin-polarised): 21 s (bands at 30 k-points) and 29 s (bands at 76 k-points) on 16 vCPUs (AMD EPYC).", "Together these used 71 vCPU-minutes."]}}